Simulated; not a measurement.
{"formula": "Ca4Mn3O10", "space_group": "Pbca", "property": "refractive index and optical absorption", "method": {"name": "r²SCAN+U by independent particles, moved to HSE06's gap, without excitons, local fields, phonons or spin–orbit coupling", "program": "dft", "known_error": "We have no test on magnets, and in our tests on 54 other crystals with direct gaps over 1.2 eV, it missed the refractive index measured below the gap by 3% on average."}, "notes": ["In a magnet one shift for all transitions is crude, and those within an ion's own shell, which colour many such crystals, are missing.", "The onsets share the error of HSE06's gap. In our tests on 44 magnetic insulators of 3d metals, HSE06 missed the measured gap, mostly an edge of absorption, by 0.7 eV on average, and was usually too wide.", "The remaining notes are on the crystal's structure and ground state.", "In our tests on oxides, the gap in r²SCAN with a U missed measured ones by 0.5 eV on average, and was about as often too wide as too narrow.", "r²SCAN+U can choose the wrong magnetic order, or give one to a crystal that really has none."], "values": {"refractive_index_at_long_wavelengths": 2.41, "electronic_permittivity": 5.8, "refractive_index_at_589_nm": 2.63, "refractive_index_at_589_nm_by_polarisation": {"along a": 2.66, "along b": 2.65, "along c": 2.57}, "birefringence_at_long_wavelengths": 0.028, "birefringence_at_589_nm": 0.089, "abbe_number": null, "onset_of_direct_absorption_at_1_per_μm_eV": 2.72, "onset_above_band_gap_eV": 0.13, "onset_of_direct_absorption_at_10_per_μm_eV": 2.95, "direct_absorption_at_589_nm_per_μm": 0, "efficiency_of_an_ideal_solar_cell_0.5_μm_thick_by_direct_absorption_percent": 8.4}, "structure": {"cell": {"a": 5.251, "b": 5.259, "c": 26.726}, "sites": [["Ca", "8c", 0.0063, 0.025, 0.2959], ["Ca", "8c", 0.0049, 0.5354, 0.9307], ["Mn", "4a", 0, 0, 0], ["Mn", "8c", 0.0009, -0.0012, 0.1405], ["O", "8c", 0.044, 0.0073, 0.7893], ["O", "8c", 0.0638, 0.0097, 0.0697], ["O", "8c", 0.21, 0.2105, 0.4904], ["O", "8c", 0.2136, 0.212, 0.3683], ["O", "8c", 0.215, 0.2171, 0.6483]], "relaxed_in": "r²SCAN+U (U = 1.7 eV on Mn)", "starting_structure": "a calculated one from the Materials Project"}, "ground_state": {"method": "r²SCAN+U", "program": "dft", "energy_above_hull_meV_per_atom": 7, "magnetic_order": "antiferromagnetic"}, "notes_on_the_results": {"notes": ["Every transition is moved up by 1.03 eV, which makes the least direct gap 2.59 eV, as in HSE06. That is also its band gap.", "The transition across r²SCAN+U's least direct gap, at Γ, is forbidden or nearly so: its Kane energy 2|p|²/m is under 0.01 eV. The first transition at that point whose mean Kane energy is 1 eV or more lies 0.22 eV higher.", "Some polarisation reaches 1 per μm at 2.67 eV, and at 3.01 eV all of them do, a spread of 0.34 eV. By axis, it is first reached at 2.67 eV along a, 2.76 eV along b and 3.01 eV along c.", "Up to 10 eV, the mean ε₂, smoothed by 0.1 eV, has peaks of 6.5 at 3.6 eV, 6.3 at 5.3 eV and 5.3 at 6.6 eV.", "The mean index rises by 0.2627 from 656 to 486 nm, for an Abbe number of 6.2, which doesn't count, since the crystal absorbs at or near those wavelengths.", "Sunlight (AM1.5G) offers 5.2 mA/cm² above the band gap of 2.59 eV, of which a film 500 nm thick on a mirror, with no reflection at its front, absorbs 4.0. With only the radiative loss of a perfect absorber with that gap, a film's efficiency would be 8.4%."]}, "run_times": {"this_property": ["HSE06 single point with band energies (68 atoms, 12 k-points, bands at 3 k-points, spin-polarised): 96 s on 32 vCPUs (AMD EPYC).", "r²SCAN+U single point with independent-particle optics (68 atoms, 50 k-points, 603 bands, k·p interpolation between the k-points, spin-polarised): 8.8 min on 16 vCPUs (AMD EPYC).", "r²SCAN+U single point with independent-particle optics (68 atoms, 50 k-points, 1 k-point for the optics, 230 empty bands, spin-polarised): 9.3 min on 16 vCPUs (AMD EPYC).", "Together these used 5.7 vCPU-hours."]}}